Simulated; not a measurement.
{"formula": "GaC5NH5I3", "space_group": "P-1", "property": "Bader charges", "method": {"name": "r²SCAN+rVV10, with Bader's analysis of the density", "program": "our DFT code", "known_error": "In our tests on over 100 crystals, our DFT code's and VASP's mean charges of an element differed by 0.01 e in the median, and by about 0.3 e at most, in perchlorates, where our DFT code's match a calculation with all the electrons."}, "notes": ["Sites are numbered by element in the order of the structure's list, and are given only where an element's atoms differ by 0.05 e or more.", "A Bader charge is not an oxidation state: in a salt it's usually smaller, and in an alloy it also counts how the atoms share the space.", "Our own script averages the atoms' charges, and gives any maximum of the density on a bond between two like atoms of a non-metal or metalloid to those atoms.", "The values leave out spin–orbit coupling.", "The remaining notes are on the crystal's structure and ground state.", "In a crystal of molecules, the gap in r²SCAN+rVV10 was typically 35 to 45% narrower than by G₀W₀ in our tests.", "With spin–orbit coupling a gap in r²SCAN+rVV10 is usually too narrow, so it needn't be nearer the real one than the gap without."], "structure": {"cell": {"a": 7.166, "b": 8.897, "c": 9.736, "alpha": 74.27, "beta": 79.43, "gamma": 67.91}, "sites": [["N", "2i", 0.2118, 0.4282, 0.2705], ["H", "2i", 0.0646, 0.3689, 0.1395], ["H", "2i", 0.2902, 0.0733, 0.1748], ["H", "2i", 0.3708, 0.4685, 0.4058], ["H", "2i", 0.3893, 0.8232, 0.5487], ["H", "2i", 0.4286, 0.0255, 0.6671], ["Ga", "2i", 0.0389, 0.6685, 0.2164], ["C", "2i", 0.1879, 0.3205, 0.2073], ["C", "2i", 0.3134, 0.1561, 0.2283], ["C", "2i", 0.36, 0.3764, 0.3571], ["C", "2i", 0.4683, 0.1021, 0.3166], ["C", "2i", 0.4914, 0.2138, 0.3821], ["I", "2i", 0.0503, 0.8071, 0.4092], ["I", "2i", 0.2066, 0.765, 0.9745], ["I", "2i", 0.3128, 0.3293, 0.7944]], "relaxed_in": "r²SCAN+rVV10", "starting_structure": "a measured one from the Crystallography Open Database"}, "values": {"mean_charges_e": {"N": -1.4, "H": 0.1, "Ga": 1.21, "C": 0.2, "I": -0.43}, "charges_of_unlike_sites_e": {"C1": 0.5, "C2": 0.02, "C3": 0.5, "C4": -0.02, "C5": 0.0}, "mean_basin_volumes_Å3": {"N": 13.5, "H": 6.5, "Ga": 13.9, "C": 11.0, "I": 52.5}}, "ground_state": {"method": "r²SCAN+rVV10", "program": "our DFT code", "energy_above_hull_meV_per_atom": 135, "magnetic_order": "none"}, "run_times": {"this_property": ["Our DFT code, r²SCAN+rVV10 single point with Bader charges (30 atoms, 80 k-points): 43 s on 16 vCPUs (Intel Xeon)."]}}